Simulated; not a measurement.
{"formula": "Y2Rh3Cu", "space_group": "R-3m", "property": "Bader charges", "method": {"name": "r²SCAN, with Bader's analysis of the density", "program": "our DFT code", "known_error": "In our tests on over 100 crystals, our DFT code's and VASP's mean charges of an element differed by 0.01 e in the median, and by about 0.3 e at most, in perchlorates, where our DFT code's match a calculation with all the electrons."}, "notes": ["A Bader charge is not an oxidation state: in a salt it's usually smaller, and in an alloy it also counts how the atoms share the space.", "Our own script averages the atoms' charges, and gives any maximum of the density on a bond between two like atoms of a non-metal or metalloid to those atoms.", "Electrons between the atoms, as in an electride, count as an atom's unless the density has a maximum there."], "values": {"mean_charges_e": {"Y": 1.61, "Rh": -0.99, "Cu": -0.26}, "mean_basin_volumes_Å3": {"Y": 14.7, "Rh": 20.0, "Cu": 13.9}}, "structure": {"cell": {"a": 5.406, "c": 12.239}, "sites": [["Y", "6c", 0, 0, 0.372], ["Rh", "9d", 0.5, 0, 0.5], ["Cu", "3a", 0, 0, 0]], "relaxed_in": "r²SCAN", "starting_structure": "a calculated one from the Alexandria database"}, "ground_state": {"method": "r²SCAN", "program": "our DFT code", "energy_above_hull_meV_per_atom": 24, "magnetic_order": "none"}, "run_times": {"this_property": ["Our DFT code, r²SCAN single point with Bader charges (6 atoms, 1,024 k-points): 16 s on 4 vCPUs (AMD EPYC)."]}}